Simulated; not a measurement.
{"formula": "Cs2CoCl4", "space_group": "Pnma", "property": "infrared spectrum", "method": {"name": "r²SCAN+U+rVV10 (U = 2.3 eV on Co), from the harmonic vibrations at Γ and the Born charges, with those charges from Berry phases, and with the electronic permittivity in HSE06", "program": "dft", "known_error": "In our tests of r²SCAN on 200 measured infrared and Raman lines of 41 crystals, half of the frequencies were within 1.6% and nine in ten within 7%, soft ones worst, but no intensity was compared with a measurement; none of those tests was on a magnet."}, "notes": ["In our tests HSE06's electronic permittivity was 5% below the measured one in MnO, and 7 to 25% below PBEsol+U's in four oxides.", "By symmetry, the optical modes are 13Ag + 8B1g + 13B2g + 8B3g, seen in Raman spectra alone; 12B1u + 7B2u + 12B3u, seen in infrared spectra alone; and 8Au, seen in neither.", "Only a few kinds of bond are examined in naming a mode's motion, so it may also stretch others.", "The lines are at their harmonic, transverse frequencies. Stability away from Γ wasn't calculated. Intensities are areas, averaged over directions and for a mole of the formula as it's written. A relative one has the largest as 100, and is null where symmetry forbids the line. Brackets give the direction of the field that is absorbed. Only the main shares of the kinetic energy are given.", "The remaining notes are on the crystal's structure and ground state.", "In our tests on five chlorides and bromides, the gap in r²SCAN with a U was up to 1.5 eV too narrow.", "r²SCAN+U+rVV10 can choose the wrong magnetic order, or give one to a crystal that really has none."], "caution": "Some of these results are doubtful; see the notes after them.", "values": {"infrared_active_lines": 31, "strongest_line_cm-1": 320, "its_intensity_km_per_mol": 131, "total_intensity_km_per_mol": 638, "highest_polar_longitudinal_frequency_cm-1": 338, "lines": [{"frequency_cm-1": 24, "symmetry": "Ag", "relative_intensity": null, "raman_active": true, "kinetic_energy": "Cs 64%, Cl 30%"}, {"frequency_cm-1": 26, "symmetry": "B1g", "relative_intensity": null, "raman_active": true, "kinetic_energy": "Cl 53%, Cs 30%, Co 16%"}, {"frequency_cm-1": 29, "symmetry": "B3g", "relative_intensity": null, "raman_active": true, "kinetic_energy": "Cl 74%, Cs 26%", "motion": "turns CoCl₄ groups"}, {"frequency_cm-1": 29, "symmetry": "Au", "relative_intensity": null, "raman_active": false, "kinetic_energy": "Cs 59%, Cl 31%"}, {"frequency_cm-1": 29, "symmetry": "B1u (∥ c)", "relative_intensity": 3, "raman_active": false, "kinetic_energy": "Cs 63%, Cl 26%"}, {"frequency_cm-1": 31, "symmetry": "B2g", "relative_intensity": null, "raman_active": true, "kinetic_energy": "Cs 78%, Cl 19%"}, {"frequency_cm-1": 32, "symmetry": "B3u (∥ a)", "relative_intensity": 1, "raman_active": false, "kinetic_energy": "Cs 92%"}, {"frequency_cm-1": 33, "symmetry": "B2u (∥ b)", "relative_intensity": 5, "raman_active": false, "kinetic_energy": "Cl 77%, Cs 20%", "motion": "turns CoCl₄ groups"}, {"frequency_cm-1": 35, "symmetry": "Ag", "relative_intensity": null, "raman_active": true, "kinetic_energy": "Cs 86%"}, {"frequency_cm-1": 39, "symmetry": "B1u (∥ c)", "relative_intensity": 7, "raman_active": false, "kinetic_energy": "Cs 81%"}, {"frequency_cm-1": 40, "symmetry": "Au", "relative_intensity": null, "raman_active": false, "kinetic_energy": "Cs 80%, Cl 20%"}, {"frequency_cm-1": 41, "symmetry": "B1g", "relative_intensity": null, "raman_active": true, "kinetic_energy": "Cs 86%"}, {"frequency_cm-1": 42, "symmetry": "B3g", "relative_intensity": null, "raman_active": true, "kinetic_energy": "Cs 76%, Cl 17%"}, {"frequency_cm-1": 44, "symmetry": "B2g", "relative_intensity": null, "raman_active": true, "kinetic_energy": "Cs 82%"}, {"frequency_cm-1": 48, "symmetry": "B3g", "relative_intensity": null, "raman_active": true, "kinetic_energy": "Cs 65%, Cl 31%"}, {"frequency_cm-1": 49, "symmetry": "B1g", "relative_intensity": null, "raman_active": true, "kinetic_energy": "Cl 54%, Cs 45%"}, {"frequency_cm-1": 50, "symmetry": "Ag", "relative_intensity": null, "raman_active": true, "kinetic_energy": "Cs 48%, Cl 39%"}, {"frequency_cm-1": 51, "symmetry": "B3u (∥ a)", "relative_intensity": 0, "raman_active": false, "kinetic_energy": "Cs 73%, Cl 23%"}, {"frequency_cm-1": 51, "symmetry": "B2u (∥ b)", "relative_intensity": 0, "raman_active": false, "kinetic_energy": "Cs 81%, Cl 19%"}, {"frequency_cm-1": 52, "symmetry": "Au", "relative_intensity": null, "raman_active": false, "kinetic_energy": "Cl 58%, Cs 34%"}, {"frequency_cm-1": 53, "symmetry": "Ag", "relative_intensity": null, "raman_active": true, "kinetic_energy": "Cs 92%"}, {"frequency_cm-1": 54, "symmetry": "B2g", "relative_intensity": null, "raman_active": true, "kinetic_energy": "Cs 63%, Cl 21%, Co 16%"}, {"frequency_cm-1": 59, "symmetry": "B3u (∥ a)", "relative_intensity": 4, "raman_active": false, "kinetic_energy": "Cs 89%"}, {"frequency_cm-1": 60, "symmetry": "Au", "relative_intensity": null, "raman_active": false, "kinetic_energy": "Cl 88%", "motion": "turns CoCl₄ groups"}, {"frequency_cm-1": 62, "symmetry": "B3g", "relative_intensity": null, "raman_active": true, "kinetic_energy": "Cl 56%, Cs 23%, Co 21%", "motion": "shifts CoCl₄ groups"}, {"frequency_cm-1": 63, "symmetry": "Ag", "relative_intensity": null, "raman_active": true, "kinetic_energy": "Cl 48%, Cs 38%"}, {"frequency_cm-1": 64, "symmetry": "B2g", "relative_intensity": null, "raman_active": true, "kinetic_energy": "Cs 76%, Cl 22%"}, {"frequency_cm-1": 68, "symmetry": "B2u (∥ b)", "relative_intensity": 29, "raman_active": false, "kinetic_energy": "Cl 61%, Cs 29%"}, {"frequency_cm-1": 70, "symmetry": "B1u (∥ c)", "relative_intensity": 11, "raman_active": false, "kinetic_energy": "Cl 51%, Cs 46%"}, {"frequency_cm-1": 72, "symmetry": "B1u (∥ c)", "relative_intensity": 5, "raman_active": false, "kinetic_energy": "Cs 74%, Cl 23%"}, {"frequency_cm-1": 74, "symmetry": "B1g", "relative_intensity": null, "raman_active": true, "kinetic_energy": "Cl 57%, Cs 31%"}, {"frequency_cm-1": 75, "symmetry": "B3g", "relative_intensity": null, "raman_active": true, "kinetic_energy": "Cl 92%", "motion": "turns CoCl₄ groups"}, {"frequency_cm-1": 76, "symmetry": "B2g", "relative_intensity": null, "raman_active": true, "kinetic_energy": "Cl 54%, Co 23%, Cs 22%", "motion": "shifts CoCl₄ groups"}, {"frequency_cm-1": 77, "symmetry": "B3u (∥ a)", "relative_intensity": 5, "raman_active": false, "kinetic_energy": "Cl 52%, Co 24%, Cs 24%", "motion": "shifts CoCl₄ groups"}, {"frequency_cm-1": 79, "symmetry": "Au", "relative_intensity": null, "raman_active": false, "kinetic_energy": "Cl 77%", "motion": "turns CoCl₄ groups"}, {"frequency_cm-1": 79, "symmetry": "B2g", "relative_intensity": null, "raman_active": true, "kinetic_energy": "Cl 48%, Cs 29%, Co 23%"}, {"frequency_cm-1": 80, "symmetry": "B2u (∥ b)", "relative_intensity": 4, "raman_active": false, "kinetic_energy": "Cl 86%", "motion": "turns CoCl₄ groups"}, {"frequency_cm-1": 82, "symmetry": "B1g", "relative_intensity": null, "raman_active": true, "kinetic_energy": "Cl 95%", "motion": "turns CoCl₄ groups"}, {"frequency_cm-1": 84, "symmetry": "B3u (∥ a)", "relative_intensity": 3, "raman_active": false, "kinetic_energy": "Cl 73%, Co 17%", "motion": "turns CoCl₄ groups"}, {"frequency_cm-1": 84, "symmetry": "Ag", "relative_intensity": null, "raman_active": true, "kinetic_energy": "Cl 75%, Co 17%"}, {"frequency_cm-1": 85, "symmetry": "B1u (∥ c)", "relative_intensity": 0, "raman_active": false, "kinetic_energy": "Cl 47%, Cs 28%, Co 25%"}, {"frequency_cm-1": 88, "symmetry": "Ag", "relative_intensity": null, "raman_active": true, "kinetic_energy": "Cs 41%, Cl 35%, Co 25%"}, {"frequency_cm-1": 92, "symmetry": "B3u (∥ a)", "relative_intensity": 19, "raman_active": false, "kinetic_energy": "Cs 39%, Cl 36%, Co 25%"}, {"frequency_cm-1": 93, "symmetry": "B1u (∥ c)", "relative_intensity": 19, "raman_active": false, "kinetic_energy": "Cl 51%, Cs 41%"}, {"frequency_cm-1": 94, "symmetry": "B2g", "relative_intensity": null, "raman_active": true, "kinetic_energy": "Cl 59%, Cs 33%"}, {"frequency_cm-1": 107, "symmetry": "Au", "relative_intensity": null, "raman_active": false, "kinetic_energy": "Cl 93%", "motion": "bends CoCl₄ groups"}, {"frequency_cm-1": 109, "symmetry": "B2u (∥ b)", "relative_intensity": 3, "raman_active": false, "kinetic_energy": "Cl 96%", "motion": "bends CoCl₄ groups"}, {"frequency_cm-1": 111, "symmetry": "B1g", "relative_intensity": null, "raman_active": true, "kinetic_energy": "Cl 95%", "motion": "bends CoCl₄ groups"}, {"frequency_cm-1": 113, "symmetry": "B3u (∥ a)", "relative_intensity": 0, "raman_active": false, "kinetic_energy": "Cl 90%", "motion": "bends CoCl₄ groups"}, {"frequency_cm-1": 115, "symmetry": "B3g", "relative_intensity": null, "raman_active": true, "kinetic_energy": "Cl 95%", "motion": "bends CoCl₄ groups"}, {"frequency_cm-1": 117, "symmetry": "Ag", "relative_intensity": null, "raman_active": true, "kinetic_energy": "Cl 79%, Cs 20%", "motion": "bends CoCl₄ groups"}, {"frequency_cm-1": 118, "symmetry": "B2g", "relative_intensity": null, "raman_active": true, "kinetic_energy": "Cl 87%", "motion": "bends CoCl₄ groups"}, {"frequency_cm-1": 119, "symmetry": "B1u (∥ c)", "relative_intensity": 0, "raman_active": false, "kinetic_energy": "Cl 87%", "motion": "bends CoCl₄ groups"}, {"frequency_cm-1": 126, "symmetry": "B1u (∥ c)", "relative_intensity": 17, "raman_active": false, "kinetic_energy": "Cl 69%, Co 31%", "motion": "bends CoCl₄ groups"}, {"frequency_cm-1": 129, "symmetry": "Ag", "relative_intensity": null, "raman_active": true, "kinetic_energy": "Cl 77%, Co 22%", "motion": "bends CoCl₄ groups"}, {"frequency_cm-1": 130, "symmetry": "B2u (∥ b)", "relative_intensity": 19, "raman_active": false, "kinetic_energy": "Cl 72%, Co 27%", "motion": "bends CoCl₄ groups"}, {"frequency_cm-1": 131, "symmetry": "B1g", "relative_intensity": null, "raman_active": true, "kinetic_energy": "Cl 74%, Co 25%", "motion": "bends CoCl₄ groups"}, {"frequency_cm-1": 131, "symmetry": "Au", "relative_intensity": null, "raman_active": false, "kinetic_energy": "Cl 75%, Co 23%", "motion": "bends CoCl₄ groups"}, {"frequency_cm-1": 132, "symmetry": "B2g", "relative_intensity": null, "raman_active": true, "kinetic_energy": "Cl 72%, Co 24%", "motion": "bends CoCl₄ groups"}, {"frequency_cm-1": 133, "symmetry": "B3g", "relative_intensity": null, "raman_active": true, "kinetic_energy": "Cl 76%, Co 23%", "motion": "bends CoCl₄ groups"}, {"frequency_cm-1": 133, "symmetry": "B3u (∥ a)", "relative_intensity": 5, "raman_active": false, "kinetic_energy": "Cl 79%", "motion": "bends CoCl₄ groups"}, {"frequency_cm-1": 143, "symmetry": "B3u (∥ a)", "relative_intensity": 34, "raman_active": false, "kinetic_energy": "Cl 79%, Co 16%", "motion": "bends CoCl₄ groups"}, {"frequency_cm-1": 143, "symmetry": "B1u (∥ c)", "relative_intensity": 0, "raman_active": false, "kinetic_energy": "Cl 84%", "motion": "bends CoCl₄ groups"}, {"frequency_cm-1": 145, "symmetry": "Ag", "relative_intensity": null, "raman_active": true, "kinetic_energy": "Cl 84%, Co 15%", "motion": "bends CoCl₄ groups"}, {"frequency_cm-1": 147, "symmetry": "B2g", "relative_intensity": null, "raman_active": true, "kinetic_energy": "Cl 88%", "motion": "bends CoCl₄ groups"}, {"frequency_cm-1": 284, "symmetry": "Ag", "relative_intensity": null, "raman_active": true, "kinetic_energy": "Cl 92%", "motion": "stretches Co–Cl"}, {"frequency_cm-1": 284, "symmetry": "B3u (∥ a)", "relative_intensity": 12, "raman_active": false, "kinetic_energy": "Cl 94%", "motion": "stretches Co–Cl"}, {"frequency_cm-1": 285, "symmetry": "B2g", "relative_intensity": null, "raman_active": true, "kinetic_energy": "Cl 94%", "motion": "stretches Co–Cl"}, {"frequency_cm-1": 286, "symmetry": "B1u (∥ c)", "relative_intensity": 3, "raman_active": false, "kinetic_energy": "Cl 95%", "motion": "stretches Co–Cl"}, {"frequency_cm-1": 312, "symmetry": "Ag", "relative_intensity": null, "raman_active": true, "kinetic_energy": "Cl 63%, Co 37%", "motion": "stretches Co–Cl antisymmetrically"}, {"frequency_cm-1": 317, "symmetry": "B3u (∥ a)", "relative_intensity": 87, "raman_active": false, "kinetic_energy": "Cl 63%, Co 37%", "motion": "stretches Co–Cl antisymmetrically"}, {"frequency_cm-1": 317, "symmetry": "B2g", "relative_intensity": null, "raman_active": true, "kinetic_energy": "Cl 60%, Co 40%", "motion": "stretches Co–Cl antisymmetrically"}, {"frequency_cm-1": 317, "symmetry": "B1u (∥ c)", "relative_intensity": 90, "raman_active": false, "kinetic_energy": "Cl 61%, Co 38%", "motion": "stretches Co–Cl antisymmetrically"}, {"frequency_cm-1": 319, "symmetry": "Au", "relative_intensity": null, "raman_active": false, "kinetic_energy": "Cl 58%, Co 42%", "motion": "stretches Co–Cl antisymmetrically"}, {"frequency_cm-1": 320, "symmetry": "B1g", "relative_intensity": null, "raman_active": true, "kinetic_energy": "Cl 58%, Co 42%", "motion": "stretches Co–Cl antisymmetrically"}, {"frequency_cm-1": 320, "symmetry": "B2u (∥ b)", "relative_intensity": 100, "raman_active": false, "kinetic_energy": "Cl 58%, Co 42%", "motion": "stretches Co–Cl antisymmetrically"}, {"frequency_cm-1": 320, "symmetry": "B3g", "relative_intensity": null, "raman_active": true, "kinetic_energy": "Cl 58%, Co 42%", "motion": "stretches Co–Cl antisymmetrically"}, {"frequency_cm-1": 320, "symmetry": "Ag", "relative_intensity": null, "raman_active": true, "kinetic_energy": "Cl 63%, Co 37%", "motion": "stretches Co–Cl antisymmetrically"}, {"frequency_cm-1": 321, "symmetry": "B1u (∥ c)", "relative_intensity": 0, "raman_active": false, "kinetic_energy": "Cl 62%, Co 38%", "motion": "stretches Co–Cl antisymmetrically"}, {"frequency_cm-1": 325, "symmetry": "B2g", "relative_intensity": null, "raman_active": true, "kinetic_energy": "Cl 63%, Co 36%", "motion": "stretches Co–Cl antisymmetrically"}, {"frequency_cm-1": 332, "symmetry": "B3u (∥ a)", "relative_intensity": 1, "raman_active": false, "kinetic_energy": "Cl 61%, Co 39%", "motion": "stretches Co–Cl antisymmetrically"}]}, "structure": {"cell": {"a": 9.738, "b": 7.272, "c": 12.699}, "sites": [["Cs", "4c", 0.0234, 0.25, 0.17], ["Cs", "4c", 0.3603, 0.25, 0.8987], ["Co", "4c", 0.2635, 0.25, 0.5784], ["Cl", "4c", 0.1869, 0.25, 0.4098], ["Cl", "4c", 0.4949, 0.25, 0.6042], ["Cl", "8d", 0.172, -0.0035, 0.6535]], "relaxed_in": "r²SCAN+U+rVV10 (U = 2.3 eV on Co)", "starting_structure": "a calculated one from the Materials Project"}, "ground_state": {"method": "r²SCAN+U+rVV10", "program": "dft", "energy_above_hull_meV_per_atom": 0, "magnetic_order": "antiferromagnetic", "kind_of_order_is_decided_in_this_method": false}, "notes_on_the_results": {"notes": ["The second strongest line, at 317 cm⁻¹, is 90% as strong as the strongest, so a small error could make them change places.", "The Born charges, as means over directions and each element's atoms, are 1.32 for Cs, 1.69 for Co and −1.08 for Cl. A line's dipole needn't follow from the mean Born charges, since their principal values run from −1.54 to −0.79 for Cl.", "The remaining notes are on the crystal's structure and ground state.", "The magnetic order is undecided, since the lowest states are too close to rank with confidence.", "The gap depends on the order: in r²SCAN+U+rVV10 and on the same k-points, another state, with a net moment of 1.5 μB per formula unit, has a gap that is 0.06 eV narrower."]}, "run_times": {"this_property": ["r²SCAN+U+rVV10 finite-difference Γ-point phonons with their ground state (28 atoms, 12 k-points, spin-polarised): 33 min on 16 vCPUs (Intel Xeon).", "r²SCAN+U+rVV10 single point with Berry-phase polarisation, 27 runs (28 atoms, 24 k-points, spin-polarised): 23 to 46 s each on 16 vCPUs, summing to 15 min.", "HSE06 single point (28 atoms, 4 k-points, spin-polarised): 8.0 min on 16 vCPUs (AMD EPYC).", "HSE06 DFPT permittivity and Born charges with their ground state (28 atoms, 4 k-points, further k-points of its own for the field's response, spin-polarised): 9.6 min on 32 vCPUs (Intel Xeon).", "Together these used 20 vCPU-hours."]}}